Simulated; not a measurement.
{"formula": "KSrNpO4", "space_group": "I4mm", "property": "relaxed structure and formation energy", "method": {"name": "r²SCAN+U (U = 1 eV on Np)", "program": "dft", "known_error": "On 18 oxides and halides of Np and Pu in our tests, each left out of the fit of its elements' energies, it missed measured formation enthalpies by 0.04 eV per atom on average, but, partly against estimated enthalpies, it put some halides 0.05 to 0.27 too low."}, "notes": ["A learned potential took the relaxation's first steps, and DFT finished it. No distortion of lower symmetry was looked for, except any that an order of spins or orbitals brings, so the crystal may be unstable against one.", "The values with spin–orbit coupling rest on a further run, with no atom moved and the spins started along c. All the others leave it out.", "The hull is built from a list of measured and predicted phases of these elements, in the same method. Most of those were relaxed by a learned potential and then loosely by DFT, which in a few left the potential's cell as it was.", "The energies of the metals with a U, and of O₂, F₂ and Cl₂, each have a shift that is fitted to measured formation enthalpies.", "A label such as O1 counts that element's sites, in the structure's order.", "The formation energy is relative to bcc K, fcc Sr (ferromagnetic in r²SCAN, unlike the real metal; the moments lower that metal by about 8 meV per Sr atom), Np's fitted energy and O₂'s fitted energy.", "Our list of phases has no other structure of this formula, so none was compared.", "The moments on neptunium are the spins alone, without the orbital moment, which opposes the spin and is usually as large or larger. The real moments on neptunium, and their order, may be quite different, or they may vanish.", "Neptunium has no stable isotope, so this crystal is radioactive.", "Its gap is called direct or indirect in the zone of the magnetic cell, which is twice as large as the crystal's primitive cell and folds its bands.", "The formation energy isn't corrected for spin–orbit coupling.", "In our tests on NpO₂ and PuO₂, the gap in r²SCAN+U was 0.9 to 1.4 eV too narrow (against the measured gaps in McCleskey et al., J. Appl. Phys. 113, 013515, 2013).", "With spin–orbit coupling a gap in r²SCAN+U is usually too narrow, so it needn't be nearer the real one than the gap without.", "r²SCAN+U can choose the wrong magnetic order, or give one to a crystal that really has none."], "caution": "Some of these results are doubtful; see the notes after them.", "values": {"formation_energy_eV_per_atom": -2.963, "energy_above_hull_meV_per_atom": 52, "band_gap_eV": 1.97, "gap_is_direct": false, "least_direct_gap_eV": 2.05, "density_g_per_cm3": 5.84, "volume_Å3_per_atom": 17.37, "magnetic_order": "antiferromagnetic", "kind_of_order_is_decided_in_this_method": true, "net_moment_μB_per_formula_unit": 0.0, "band_gap_with_spin_orbit_eV": 1.78, "dimensions_of_bonding": 3, "is_polar": true, "nearest_neighbours_Å": {"Np–O": 2.0, "Sr–O": 2.45, "K–O": 2.51}, "neighbours": {"K": "9 O (1 at 2.51, 4 at 2.96 and 4 at 3.11 Å)", "Sr": "9 O (1 at 2.45, 4 at 2.73 and 4 at 3.11 Å)", "Np": "6 O (1 at 2.00, 1 at 2.02 and 4 at 2.21 Å) [NpO₆ octahedron, uneven bonds, angles 85 to 95°]", "O1": "1 Np at 2.02 Å, 1 Sr at 2.45 Å and 4 K at 3.11 Å", "O2": "1 Np at 2.00 Å, 1 K at 2.51 Å and 4 Sr at 3.11 Å", "O3": "2 Np at 2.21 Å (170° apart), 2 Sr at 2.73 Å and 2 K at 2.96 Å"}, "shortest_distances_of_other_pairs_Å": {"K–Np": 3.59, "Sr–Np": 3.6, "K–Sr": 3.62}, "lowest_mixture_of_other_formulas": [{"formula": "K2NpO4", "space_group": "I4/mmm", "share_of_atoms": 0.5, "formation_energy_eV_per_atom": -2.67, "structure_is_from": "the Materials Project"}, {"formula": "Sr2NpO4", "space_group": "Pbam", "share_of_atoms": 0.5, "formation_energy_eV_per_atom": -3.36, "structure_is_from": "OQMD"}], "energy_above_that_mixture_meV_per_atom": 52}, "structure": {"cell": {"a": 4.393, "c": 12.597}, "sites": [["K", "2a", 0, 0, 0], ["Sr", "2a", 0, 0, 0.2873], ["Np", "2a", 0, 0, 0.6423], ["O", "2a", 0, 0, 0.4819], ["O", "2a", 0, 0, 0.801], ["O", "4b", 0, 0.5, 0.158]], "relaxed_in": "r²SCAN+U (U = 1 eV on Np)", "before_relaxation": {"source": "a calculated one from the Alexandria database", "space_group": "I4mm", "cell": {"a": 4.374, "c": 12.817}, "sites": [["K", "2a", 0, 0, 0], ["Sr", "2a", 0, 0, 0.2917], ["Np", "2a", 0, 0, 0.6446], ["O", "2a", 0, 0, 0.4849], ["O", "2a", 0, 0, 0.8028], ["O", "4b", 0, 0.5, 0.1591]]}}, "notes_on_the_results": {"notes": ["The lowest orders that were compared lie within 1 meV per magnetic atom of each other, so in this method the crystal would order only below about 10 K, if at all, unless other pairs of spins couple more strongly.", "Through its 9 O, Sr shares faces with 4 Sr and 4 Np, and corners with 4 Sr and 1 Np. Through its 6 O, Np shares faces with 4 Sr, and corners with 1 Sr and 4 Np (Np–O–Np 170°). That count leaves out K.", "An order of the f orbitals strains the crystal by up to 0.2% and shifts atoms by up to 0.09 Å, which is averaged out in the structure that is given.", "Occupations of the f shells' natural orbitals, out of 1 for each spin, with U = 1 eV on Np: Np, majority 1.00, 0.99, 0.42, 0.20, 0.18, 0.09, 0.08 and minority 0.27, 0.15 × 2, 0.08 × 2, 0.05, 0.00. These 5f orbitals are found without spin–orbit coupling, which would mix them, so the real states are combinations of them.", "The electrons with a U may settle in several states, and this is the lowest that a search found in this cell. The orbitals with a U have less symmetry than the starting structure, and the atoms were free to follow."]}, "run_times": {"relaxation_and_ground_state": ["The learned potential PET-OMat, first guess at the structure, which DFT may not use (7 atoms): 11 s on 4 vCPUs (AMD EPYC).", "r²SCAN+U single point, 19 runs: from 18 s (7 atoms, 60 k-points, light settings) to 59 s (7 atoms, 100 k-points, spin-polarised, light settings) on 4 vCPUs (Intel Xeon), summing to 13 min.", "r²SCAN+U single point, 4 runs (28 atoms, spin-polarised, light settings): from 14 s (24 k-points) to 58 s (25 k-points) on 16 vCPUs, summing to 2.1 min.", "r²SCAN+U search for the lowest filling of the orbitals, 3 runs (spin-polarised, light settings): from 36 s (14 atoms, 15 k-points) to 1.8 min (7 atoms, 32 k-points) on 4 vCPUs (Intel Xeon), summing to 3.4 min.", "r²SCAN+U relaxation, 3 runs (7 atoms, 72 k-points, spin-polarised): from 2.5 min (6 steps) to 5.9 min (12 steps) on 4 vCPUs (Intel Xeon), summing to 12 min.", "r²SCAN+U relaxation, 3 runs (spin-polarised): from 1.8 min (14 atoms, 144 k-points, 5 steps) to 4.0 min (28 atoms, 72 k-points, 5 steps) on 16 vCPUs (Intel Xeon), summing to 8.0 min.", "r²SCAN+U single point with band energies, 2 runs (14 atoms, 144 k-points, spin-polarised): 62 s (bands at 98 k-points) and 74 s (bands at 53 k-points) on 16 vCPUs (Intel Xeon).", "r²SCAN+U single point with band energies (14 atoms, 36 k-points, bands at 11 k-points, spin-polarised): 58 s on 4 vCPUs (Intel Xeon).", "r²SCAN+U+SOC single point with band energies, 2 runs (14 atoms, 36 k-points): 81 s (bands at 11 k-points) and 6.0 min (with a search for the band edges over many further k-points) on 16 vCPUs (Intel Xeon).", "Together these used 7.2 vCPU-hours."]}}